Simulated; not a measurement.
{"formula": "Ni2FePdO6", "space_group": "R3", "property": "magnetocrystalline anisotropy and orbital moments", "method": {"name": "r²SCAN with spin–orbit coupling, by second variation with a local stand-in for r²SCAN's exchange–correlation kernel in the spins' response", "program": "dft", "known_error": "On 20 ferromagnetic metals in our tests, given their measured structures and orders, it had the measured easy direction for 15 and the anisotropy constant within a factor of two for 10, but another order can reverse its sign."}, "notes": ["These values belong to the calculated collinear order, which may well not be the real one, and another order would have others.", "The finest k-mesh has 3,456 points, with 66 empty bands and a smearing of 0.1 eV.", "The remaining notes are on the crystal's structure and ground state.", "r²SCAN+U can choose the wrong magnetic order, or give one to a crystal that really has none."], "caution": "The crystal's structure or ground state is in some doubt; see the notes after the results.", "values": {"anisotropy_constant_MJ_per_m3": null}, "structure": {"cell": {"a": 5.042, "c": 13.654}, "sites": [["Ni", "3a", 0, 0, 0], ["Ni", "3a", 0, 0, 0.2986], ["Fe", "3a", 0, 0, 0.5023], ["Pd", "3a", 0, 0, 0.8018], ["O", "9b", 0.003, 0.305, 0.3977], ["O", "9b", 0.0286, 0.6658, 0.5649]], "relaxed_in": "r²SCAN+U (U = 2.4 eV on Ni and 2.5 eV on Fe)", "starting_structure": "a calculated one, made by putting other elements into a structure from the Materials Project or the Crystallography Open Database and relaxing it with the learned potential PET-OMat"}, "ground_state": {"method": "r²SCAN+U", "program": "dft", "energy_above_hull_meV_per_atom": 55, "magnetic_order": "ferrimagnetic", "kind_of_order_is_decided_in_this_method": false}, "notes_on_the_results": {"notes": ["None of the figures below is given as a value, since it is an oxide or a halide that comes out as a metal, which is often false and then spoils the anisotropy.", "Spin–orbit coupling is added to the collinear state by second variation. In r²SCAN the spin moments within atomic spheres are Ni1 −1.35, Ni2 −1.29, Fe 3.74, O1 0.06, O2 0.04 μB. This calculation leaves out the U, so its moments and gap differ from the ground state's. The net spin moment gives μ₀M = 0.20 T. The magnetic atoms are taken to be those of Ni1, Ni2 and Fe.", "The easy axis comes out as c. Spins at right angles to it, along a, cost 0.0146 meV per magnetic atom more, so K = 0.070 MJ/m³, to within about 0.050 from the k-points and their smearing.", "Orbital moments within atomic spheres, in second variation, with the spins along c and then along a, and positive where parallel to the atom's spin: Ni1 0.063 and 0.064; Ni2 0.059 and 0.056; Fe 0.013 and 0.015 μB.", "In the calculated order, spins are opposed in all of the Fe–Ni2 pairs at 2.78 Å and in none of the Ni1–Ni2 pairs at 2.95 Å. An element's sites are numbered as they come in the structure. The real crystal's pattern can be another.", "The remaining notes are on the crystal's structure and ground state.", "The magnetic order is undecided, since the lowest states are too close to rank with confidence.", "Against the structure on which the magnetic orders were first compared, the lowest one's relaxation shifts atoms by up to 0.08 Å.", "The Fe ions lie on a symmetry axis and, by a rough count from the net moment, may have their d level partly filled, and no run started from a Jahn–Teller distortion that alternates from ion to ion. So r²SCAN+U could have missed a gap that needs such a distortion, or an order of the orbitals or charges.", "The crystal comes out as a metal with its U, which suits insulators: a U favours moments, and an order of charges or orbitals that would open a gap can be missed."]}, "run_times": {"this_property": ["r²SCAN single point with force-theorem magnetic anisotropy, 2 runs (10 atoms, 432 k-points, spin-polarised): 56 s and 2.8 min (3,456-point k-mesh for the non-self-consistent bands) on 16 vCPUs (AMD EPYC).", "pymatgen, Ewald sums of magnetic dipoles: 1 s on 4 vCPUs (AMD EPYC).", "Together these used 60 vCPU-minutes."]}}